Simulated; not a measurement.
{"material": "amorphous Si₆₂Ca₂₆B₁₂ oxynitride with 41% N", "nominal_atomic_percent": {"B": 5.01, "Ca": 10.86, "N": 23.88, "O": 34.36, "Si": 25.9}, "how_its_cells_were_made": "The learned potential PET-MAD-S 1.6 cooled 6 melts of about 99 atoms (starting temperature 3500 to 4300 K) at 97 to 120 K/ps, with its pressure corrected to DFT's, to 45% of their starting temperature, and then to 300 K in a few ps. VASP, in r²SCAN+rVV10 without spin, then relaxed each glass's atoms and volume at 0 K. Springs kept the hot anions from pairing. So fast a quench leaves more disorder than a real glass has, and the composition may really crystallise or unmix.", "cell": "Number 4 of 6. One cell's values scatter about the glass's.", "atoms_in_the_cell": {"B": 5, "Ca": 11, "N": 23, "O": 34, "Si": 25}, "structure": {"method": "A learned potential's quench, last relaxed in r²SCAN+rVV10 by our DFT code.", "cubic_cell_side_angstrom": 10.733, "positions_angstrom": {"B": [[6.53, 10.26, 0.88], [7.66, 1.76, 2.95], [6.17, 1.37, 9.93], [1.89, 6.15, 3.31], [8.81, 1.0, 6.58]], "Ca": [[6.86, 5.04, 10.54], [2.02, 3.01, 3.03], [2.1, 1.17, 10.05], [10.01, 2.96, 0.64], [5.85, 2.92, 5.11], [3.96, 7.51, 9.6], [5.09, 10.36, 7.43], [9.12, 10.62, 9.3], [10.2, 6.36, 1.77], [4.34, 0.57, 2.65], [6.34, 6.91, 4.73]], "N": [[8.25, 2.84, 3.76], [8.74, 4.17, 9.35], [2.67, 5.59, 7.3], [9.44, 0.93, 5.24], [10.39, 3.56, 5.36], [5.8, 9.65, 1.9], [5.07, 5.12, 5.87], [1.36, 1.7, 6.77], [0.41, 4.17, 7.95], [10.5, 6.52, 8.45], [4.85, 4.19, 8.55], [8.34, 8.08, 7.42], [0.08, 6.35, 5.97], [10.66, 1.97, 2.88], [4.96, 1.29, 9.24], [1.74, 5.3, 2.19], [4.36, 1.96, 6.66], [7.89, 0.05, 7.08], [2.77, 5.46, 10.13], [2.82, 1.03, 4.5], [0.69, 9.9, 5.67], [9.3, 2.1, 7.48], [10.52, 9.9, 3.12]], "O": [[2.82, 2.97, 8.75], [8.56, 4.5, 1.5], [5.85, 8.55, 8.7], [1.65, 3.12, 0.65], [8.52, 5.66, 6.33], [5.56, 3.65, 0.78], [4.99, 7.31, 3.21], [8.35, 0.71, 2.44], [2.72, 9.35, 9.73], [6.34, 0.81, 0.44], [8.81, 9.04, 5.06], [6.5, 6.11, 8.12], [7.94, 7.21, 9.89], [2.78, 0.1, 1.18], [0.94, 7.26, 3.37], [6.98, 3.59, 7.21], [0.51, 10.58, 8.52], [6.25, 8.92, 5.85], [0.15, 5.05, 10.69], [6.0, 7.26, 0.69], [6.47, 4.6, 3.15], [2.47, 9.28, 3.7], [3.67, 8.19, 1.08], [2.8, 10.14, 6.66], [9.06, 5.42, 3.84], [7.54, 9.54, 0.15], [8.43, 7.55, 1.78], [4.24, 3.13, 3.17], [6.31, 1.95, 2.79], [1.23, 8.73, 1.26], [7.38, 1.92, 9.39], [2.68, 5.99, 4.45], [10.21, 0.64, 0.56], [2.67, 3.64, 5.38]], "Si": [[1.79, 4.76, 0.57], [8.09, 4.36, 3.01], [5.12, 8.12, 1.88], [9.82, 2.31, 4.3], [1.11, 8.82, 2.88], [8.1, 2.99, 8.34], [7.1, 7.58, 8.51], [4.38, 2.5, 8.27], [10.03, 0.55, 2.17], [3.35, 5.14, 5.69], [0.08, 2.83, 6.94], [9.49, 6.86, 7.09], [2.61, 9.35, 0.59], [5.84, 4.83, 7.36], [7.52, 7.95, 0.58], [1.21, 10.71, 7.11], [10.19, 4.97, 9.17], [2.85, 2.05, 5.87], [9.76, 5.16, 5.32], [2.27, 10.26, 5.0], [10.01, 10.11, 4.76], [3.16, 4.61, 8.77], [5.53, 3.44, 2.31], [7.75, 9.29, 6.29], [0.95, 5.72, 7.34]]}}, "density": {"method": "The volume that VASP's r²SCAN+rVV10 gave after the learned potential's quench.", "known_error": "It was 4% from the measured density (root mean square) in 45 oxide glasses and dense films.", "g_per_cm3": 2.77}, "thermal_conductivity": {"method": "Calculated by the harmonic theory of Allen and Feldman, in r²SCAN+rVV10 without spin, by our plane-wave PAW DFT code. That relaxed the cell's atoms again at its volume, to 0.003 eV/Å, and found its force constants by perturbation theory, at 500 eV and Γ. They were interpolated to 4×4×4 wavevectors, with the long-ranged forces of the Born charges. A mode's diffusivity sums its couplings to the others by the heat flux, and we gave that sum's delta function a Gaussian's standard deviation of 1.6 meV, which is four spacings of the lower half of the modes. The modes have Bose–Einstein statistics, and the structure is frozen at every temperature. Anharmonicity, the long free paths of sound waves, any electrons' heat and a film's interfaces are left out.", "known_error": "It usually reads low, and it failed its check on films. For about 55 bulk oxide glasses at room temperature, it gave a median 0.8 of the measured value, and 0.65 to 1.1 for eight in ten. About a quarter of those were measured as diffusivities, which we multiplied by our own heat capacities. For 19 oxide and nitride films the median was 0.8 too, but that range was 0.5 to 1.6, and it predicted the changes between one laboratory's films no better than assuming none. In–Zn and In–Ga–Zn oxides read 0.45 to 0.75, and no oxide of Hf or Zr could be checked. Other temperatures are nearly unchecked, and the cold values can be much lower still, as Si₃N₄'s was at 100 K.", "at_300_k_w_per_m_k": 0.751, "along_x_y_and_z_at_300_k_w_per_m_k": [0.794, 0.701, 0.758], "by_temperature_w_per_m_k": {"100 K": 0.354, "150 K": 0.505, "200 K": 0.613, "250 K": 0.691, "300 K": 0.751, "400 K": 0.833, "500 K": 0.885, "600 K": 0.918}}, "dielectric_response": {"method": "Perturbation theory in r²SCAN+rVV10 by our DFT code, on a shifted 2×2×2 mesh, with the ions' part from the harmonic modes at Γ. One soft mode can dominate that part in a cell.", "known_error": "These weren't themselves checked against measurements. In 356 oxide cells both constants were a median 2% above those of a method in VASP, whose static constant erred by about 25% against measured oxides. That one was 1.6 to 1.8 times too high for five of nine films with much La or Zr, and only 0.4 to 0.6 of the four highest measured constants, those of Nb₂O₅, SrTa₂O₆, LaLuO₃ and a bismuth borate.", "electronic_dielectric_constant": 3.08, "static_dielectric_constant": 9.57, "mean_born_charges_e": {"B": 2.2, "Ca": 2.4, "N": -2.15, "O": -1.85, "Si": 2.99}}, "run_times": ["r²SCAN+rVV10 relaxation, perturbation theory with a field and Allen–Feldman sums in our DFT code (98 atoms): 374 s on 16 vCPUs (AMD EPYC)."]}